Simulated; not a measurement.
{"formula": "CuCr2(P2O7)2", "space_group": "P2_1/c", "property": "electric field gradients and quadrupole couplings", "method": {"name": "r²SCAN+U (U = 3 eV on Cu and 1 eV on Cr)", "program": "dft", "known_error": "In our tests on 74 crystals, none a known magnet or with a U, 83 quadrupole couplings lay typically 10% from the measured ones, but small ones can be far off, and in four salts with nearly degenerate d orbitals Fe's Mössbauer splittings were mostly 1.6 to 3 times too large."}, "notes": ["The gradients are for atoms at rest. Vzz is the tensor's principal value of largest size. A coupling is the size of eQVzz/h, for the isotope's tabulated quadrupole moment Q (Stone, IAEA, INDC(NDS)-0833, 2021). A site's number counts its element's sites in the structure's order.", "The gradients are those of the magnetic state, whose order, uneven filling of the orbitals or slight distortion can give a site a gradient or an asymmetry that the structure's symmetry forbids. Where it makes a site's atoms differ, the largest is given. An NQR line leaves out the hyperfine field of that order, which would split it.", "The remaining notes are on the crystal's structure and ground state.", "In our tests on ten oxides and oxychlorides of divalent Cu, the gap in r²SCAN with a U missed measured ones by 0.4 eV on average, and was from 1.0 too narrow to 0.4 too wide.", "r²SCAN+U can choose the wrong magnetic order, or give one to a crystal that really has none."], "caution": "Some of these results are doubtful; see the notes after them.", "values": {"sites": {"Cu": {"Vzz_1e21_V_per_m2": -11.5, "asymmetry": 0.11, "Vzz_axis": "at 88° to its shortest bond (to O)", "isotope": "63Cu", "quadrupole_coupling_size_MHz": 61.2, "highest_NQR_line_MHz": 30.7}, "Cr": {"Vzz_1e21_V_per_m2": 1.4, "asymmetry": 0.26, "isotope": "53Cr", "quadrupole_coupling_size_MHz": 5.09, "highest_NQR_line_MHz": 2.57}, "P1": {"Vzz_1e21_V_per_m2": 4.61, "asymmetry": 0.7}, "P2": {"Vzz_1e21_V_per_m2": 4.6, "asymmetry": 0.77}, "O1": {"Vzz_1e21_V_per_m2": 10.2, "asymmetry": 0.31, "isotope": "17O", "quadrupole_coupling_size_MHz": 6.33, "highest_NQR_line_MHz": 1.86}, "O2": {"Vzz_1e21_V_per_m2": -8.86, "asymmetry": 0.91, "isotope": "17O", "quadrupole_coupling_size_MHz": 5.49, "highest_NQR_line_MHz": 1.47}, "O3": {"Vzz_1e21_V_per_m2": 11.1, "asymmetry": 0.1, "isotope": "17O", "quadrupole_coupling_size_MHz": 6.87, "highest_NQR_line_MHz": 2.06}, "O4": {"Vzz_1e21_V_per_m2": 9.73, "asymmetry": 1.0, "isotope": "17O", "quadrupole_coupling_size_MHz": 6.02, "highest_NQR_line_MHz": 1.59}, "O5": {"Vzz_1e21_V_per_m2": 13.7, "asymmetry": 0.5, "isotope": "17O", "quadrupole_coupling_size_MHz": 8.45, "highest_NQR_line_MHz": 2.43}, "O6": {"Vzz_1e21_V_per_m2": 10.8, "asymmetry": 0.1, "isotope": "17O", "quadrupole_coupling_size_MHz": 6.68, "highest_NQR_line_MHz": 2.0}, "O7": {"Vzz_1e21_V_per_m2": 10.2, "asymmetry": 0.29, "isotope": "17O", "quadrupole_coupling_size_MHz": 6.29, "highest_NQR_line_MHz": 1.86}}}, "structure": {"cell": {"a": 6.565, "b": 5.137, "c": 16.544, "beta": 111.15}, "sites": [["Cu", "2a", 0, 0, 0], ["Cr", "4e", 0.2111, 0.2449, 0.8841], ["P", "4e", 0.1146, 0.2532, 0.6698], ["P", "4e", 0.4564, 0.2232, 0.5965], ["O", "4e", 0.0225, 0.5394, 0.8859], ["O", "4e", 0.0451, 0.5187, 0.6213], ["O", "4e", 0.1229, 0.2223, 0.2603], ["O", "4e", 0.2615, 0.2, 0.0127], ["O", "4e", 0.3592, 0.222, 0.6725], ["O", "4e", 0.3645, 0.5798, 0.3801], ["O", "4e", 0.4757, 0.0531, 0.4108]], "relaxed_in": "r²SCAN+U (U = 3 eV on Cu and 1 eV on Cr)", "starting_structure": "a guess, made by putting other elements into another crystal's structure, and relaxing or resizing it with learned potentials"}, "ground_state": {"method": "r²SCAN+U", "program": "dft", "energy_above_hull_meV_per_atom": 0, "magnetic_order": "antiferromagnetic"}, "notes_on_the_results": {"notes": ["Among the atoms of Cu, Vzz lies along 2 different directions.", "By Löwdin's projections, Cu's d orbitals hold 9.25 electrons, and dxy + dx²−y² − (dxz + dyz)/2 − dz² is −0.66, with z along the axis of Vzz. These counts move charge from anions to cations, so they compare only between sites with like neighbours, and to about 0.03 electron. A positive imbalance makes Vzz more positive, but uneven p orbitals, which aren't counted, often outweigh it.", "Where the asymmetry is near 1, Vzz's sign and axis say little.", "The remaining notes are on the crystal's structure and ground state.", "The electrons with a U may settle in several states, and this is the lowest that a search found in this cell."]}, "run_times": {"this_property": ["r²SCAN+U single point with electric field gradients (84 atoms, 40 k-points, spin-polarised): 2.1 min on 16 vCPUs (AMD EPYC).", "r²SCAN+U single point (84 atoms, 40 k-points, spin-polarised): 2.3 min on 16 vCPUs (AMD EPYC).", "Together these used 71 vCPU-minutes."]}}